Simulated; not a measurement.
{"formula": "C12H8CoCuN8O4", "space_group": "C2/c", "property": "band gap", "method": {"name": "HSE06, without phonons or spin–orbit coupling", "program": "dft", "known_error": "In our tests on 44 magnetic insulators of 3d metals, HSE06 missed the measured gap, mostly an edge of absorption, by 0.7 eV on average, and was usually too wide."}, "notes": ["The least direct gap is taken within one spin.", "HSE06's band edges were sought on its k-mesh, at points where the ground state's bands lie at or near their edges, and where its own levels pointed to a narrower gap. So a place that symmetry doesn't fix is usually taken from those bands, and is only rough.", "Excitations within a partly filled d shell can absorb light far below this gap.", "Coordinates of k are in the reciprocal axes of the conventional cell.", "The remaining notes are on the crystal's structure and ground state.", "r²SCAN makes azides too stable beside N₂. So an azide can seem stable though the real one would release energy by giving off N₂.", "r²SCAN+rVV10 can choose the wrong magnetic order, or give one to a crystal that really has none."], "caution": "The crystal's structure or ground state is in some doubt; see the notes after the results.", "values": {"band_gap_eV": 2.98, "gap_type": "between opposite spins", "valence_top_at": "near k = (0.67, 0, −0.33)", "conduction_bottom_at": "Γ", "least_direct_gap_eV": 3.34, "least_direct_gap_at": "zone-boundary point k = (0, 1, 0)"}, "structure": {"cell": {"a": 12.612, "b": 13.491, "c": 10.358, "beta": 105.87}, "sites": [["Cu", "4a", 0, 0, 0], ["Co", "4e", 0, 0.145, 0.25], ["C", "8f", 0.1337, 0.3419, 0.3055], ["C", "8f", 0.1383, 0.0429, 0.8176], ["C", "8f", 0.1928, 0.2267, 0.1766], ["C", "8f", 0.2114, 0.4103, 0.2904], ["C", "8f", 0.2194, 0.1149, 0.7886], ["C", "8f", 0.2272, 0.2096, 0.8428], ["O", "8f", 0.1045, 0.0639, 0.9187], ["O", "8f", 0.1112, 0.0303, 0.2409], ["N", "8f", 0.0289, 0.2745, 0.5851], ["N", "8f", 0.0374, 0.2054, 0.5245], ["N", "8f", 0.0468, 0.134, 0.4577], ["N", "8f", 0.1222, 0.2521, 0.2471], ["H", "8f", 0.0775, 0.3592, 0.3649], ["H", "8f", 0.171, 0.2334, 0.8989], ["H", "8f", 0.1827, 0.1533, 0.1329], ["H", "8f", 0.217, 0.4824, 0.3376]], "relaxed_in": "r²SCAN+rVV10", "starting_structure": "a measured one from the Crystallography Open Database"}, "ground_state": {"method": "r²SCAN+rVV10", "program": "dft", "energy_above_hull_meV_per_atom": 301, "band_gap_eV": 0.98, "magnetic_order": "ferromagnetic", "kind_of_order_is_decided_in_this_method": false}, "notes_on_the_results": {"notes": ["The valence top is in the majority spin, and the conduction bottom in the other.", "The remaining notes are on the crystal's structure and ground state.", "The magnetic order is undecided, since the lowest states are too close to rank with confidence."]}, "run_times": {"this_property": ["HSE06 single point with band energies (68 atoms, 12 k-points, bands at 3 k-points, spin-polarised): 93 s on 32 vCPUs (AMD EPYC)."]}}